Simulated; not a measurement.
{"formula": "YAgSn2Se4", "space_group": "P2/m", "property": "surface energy and band edges", "of": {"face": "(1 0 -1)", "termination": "half a plane of AgSnSe2, with YSnSe2 at 2.90 Å beneath it as cut"}, "method": {"name": "r²SCAN+rVV10 on a slab, with HSE06 for the band edges that are marked so", "program": "dft", "known_error": "In our tests on ten faces, ionisation energies were on average 0.4 eV off in HSE06 and 0.8 in r²SCAN, and up to 1.1 and 1.7 too low (MgO), and seven faces' affinities 0.3 and 0.4 eV off on average, and up to 0.9 and 1.2; the surface energy is untested."}, "notes": ["The cut leaves half of one plane on each side, and a face that ends in a whole plane can have very different values.", "The cut breaks 14.5 Sn–Se (2.97 to 3.02 Å) and 8.7 Ag–Se (2.89 to 2.92 Å) bonds per nm², for the two new faces together.", "The slab is bare and stoichiometric. A learned potential (PET-OMat) chose its cut and starting positions, from which r²SCAN+rVV10 relaxed it, with its middle held. A reconstruction may have been missed.", "The values leave out spin–orbit coupling.", "The remaining notes are on the crystal's structure and ground state.", "r²SCAN+rVV10 puts Cu's and Ag's filled d levels too high, so such a compound's gap is typically 0.6 to 1.1 eV too narrow, and can close."], "caution": "Some of these results are doubtful; see the notes after them.", "values": {"surface_energy_J_per_m2": 0.39, "ionisation_energy_eV": 4.83, "electron_affinity_eV": 4.19, "ionisation_energy_hse06_eV": 5.0, "electron_affinity_hse06_eV": 4.07, "gap_at_face_eV": 0.64, "tensile_surface_stress_averaged_over_directions_N_per_m": -0.3, "outer_atoms_move_out_from_slab_middle_A": {"Se": -0.05, "Ag": -0.53, "Sn": -0.22}}, "structure": {"cell": {"a": 7.089, "b": 4.146, "c": 7.337, "beta": 109.34}, "sites": [["Ag", "1a", 0, 0, 0], ["Y", "1e", 0.5, 0.5, 0], ["Sn", "1f", 0, 0.5, 0.5], ["Sn", "1g", 0.5, 0, 0.5], ["Se", "2m", 0.259, 0, 0.7625], ["Se", "2n", 0.2474, 0.5, 0.2353]], "relaxed_in": "r²SCAN+rVV10", "starting_structure": "a calculated one from the Alexandria database", "slab": {"atoms": 64, "thickness_A": 23.5, "surface_cell": {"a": 8.29, "b": 8.35, "gamma": 90.0}}}, "ground_state": {"method": "r²SCAN+rVV10", "program": "dft", "energy_above_hull_meV_per_atom": 87, "magnetic_order": "none"}, "notes_on_the_results": {"notes": ["Relaxing forms new Ag–Se bonds of 2.82 Å in place of severed ones.", "It moves Ag atoms by up to 3.0 Å, so the values are of a face that has rearranged, and may no longer end as it was cut."]}, "run_times": {"this_property": ["The learned potential PET-OMat, first guess at the structure, which DFT may not use (8 atoms): 10 s on 4 vCPUs (AMD EPYC).", "The learned potential PET-OMat, screening and relaxations of candidate slabs, 3 runs (at most 128 atoms): from 49 s (1 face) to 4.9 min (14 faces) on 16 vCPUs (AMD EPYC), summing to 6.9 min.", "r²SCAN+rVV10 relaxation in a fixed cell, 8 runs (cell with vacuum): from 40 s (32 atoms, 9 k-points, 5 steps) to 2.1 min (64 atoms, 9 k-points, 7 steps) on 16 vCPUs, summing to 11 min.", "r²SCAN+rVV10 single point, 15 runs: from 9 s (16 atoms, 96 k-points) to 1.9 min (48 atoms, 16 k-points, cell with vacuum) on 16 vCPUs, summing to 10 min.", "r²SCAN+rVV10 single point with band energies, 4 runs (16 k-points, bands at 16 k-points, cell with vacuum): from 68 s (48 atoms) to 2.5 min (64 atoms) on 16 vCPUs, summing to 7.6 min.", "r²SCAN+rVV10 single point with band energies, 2 runs (8 atoms, bands at 1 k-point): 8 s (80 k-points) and 9 s (96 k-points) on 4 vCPUs (Intel Xeon).", "HSE06 single point with band energies (8 atoms, 80 k-points, bands at 3 k-points): 38 s on 16 vCPUs (Intel Xeon).", "HSE06 single point, 5 runs: from 17 s (8 atoms, 80 k-points) to 2.9 min (32 atoms, 6 k-points, cell with vacuum) on 16 vCPUs, summing to 9.9 min.", "Together these used 12 vCPU-hours.", "These runs were for 4 cuts of its faces together."]}}